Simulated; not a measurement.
{"formula": "KGdMgTe3", "space_group": "Cmcm", "property": "altermagnetism and spin splitting", "method": {"name": "r²SCAN+rVV10", "program": "dft", "known_error": "Its classing of a given order agreed with a second analysis for all 137 antiferromagnets in our tests, so it is as sure as the calculated order and structure."}, "notes": ["The values leave out spin–orbit coupling.", "The remaining notes are on the crystal's structure and ground state.", "The gap in r²SCAN+rVV10 is typically 20 to 30% too narrow, by our tests.", "With spin–orbit coupling a gap in r²SCAN+rVV10 is usually too narrow, so it needn't be nearer the real one than the gap without.", "r²SCAN+rVV10 can choose the wrong magnetic order, or give one to a crystal that really has none."], "caution": "The crystal's structure or ground state is in some doubt; see the notes after the results.", "values": {"is_altermagnet": false, "largest_spin_moment_within_a_sphere_μB": 7.03, "best_other_order_less_best_altermagnet_meV_per_magnetic_atom": -1.0}, "structure": {"cell": {"a": 4.499, "b": 15.439, "c": 11.845}, "sites": [["K", "4c", 0, 0.2495, 0.25], ["Gd", "4a", 0, 0, 0], ["Mg", "4c", 0, 0.5346, 0.25], ["Te", "4c", 0, 0.9264, 0.25], ["Te", "8f", 0, 0.3668, 0.5571]], "relaxed_in": "r²SCAN+rVV10", "starting_structure": "a calculated one from the Open Quantum Materials Database"}, "ground_state": {"method": "r²SCAN+rVV10", "program": "dft", "energy_above_hull_meV_per_atom": 30, "magnetic_order": "antiferromagnetic"}, "notes_on_the_results": {"notes": ["In the calculated order, spins are opposed in all of the Gd–Gd pairs at 4.50 Å and in all at 5.92 Å. The real crystal's pattern can be another.", "It isn't an altermagnet, since a translation takes one spin's atoms to the other's, which makes the two spins' bands the same at every k-point. Of the orders that were searched, the best altermagnet lies 1 meV per Gd higher. That compares the best order of each sort on the structure and k-points of the search's rougher runs, and so leaves out what each gains by relaxing.", "The remaining notes are on the crystal's structure and ground state.", "The ground state's band edges weren't searched for again with spin–orbit coupling, so its gap with that may be too wide."]}}